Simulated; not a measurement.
{"formula": "Cu2AsSe4", "space_group": "P-42m", "property": "Bader charges", "method": {"name": "r²SCAN, with Bader's analysis of the density", "program": "our DFT code", "known_error": "In our tests on over 100 crystals, our DFT code's and VASP's mean charges of an element differed by 0.01 e in the median, and by about 0.3 e at most, in perchlorates, where our DFT code's match a calculation with all the electrons."}, "notes": ["A Bader charge is not an oxidation state: in a salt it's usually smaller, and in an alloy it also counts how the atoms share the space.", "Our own script averages the atoms' charges, and gives any maximum of the density on a bond between two like atoms of a non-metal or metalloid to those atoms.", "Electrons between the atoms, as in an electride, count as an atom's unless the density has a maximum there."], "structure": {"cell": {"a": 5.563, "c": 5.13}, "sites": [["Cu", "2e", 0.5, 0, 0], ["As", "1b", 0.5, 0.5, 0.5], ["Se", "4n", 0.2402, 0.2402, 0.2595]], "relaxed_in": "r²SCAN", "starting_structure": "a calculated one from the Alexandria database"}, "values": {"mean_charges_e": {"Cu": 0.46, "As": 0.6, "Se": -0.38}, "mean_basin_volumes_Å3": {"Cu": 14.6, "As": 18.4, "Se": 27.8}}, "ground_state": {"method": "r²SCAN", "program": "our DFT code", "energy_above_hull_meV_per_atom": 59, "magnetic_order": "none"}, "run_times": {"this_property": ["Our DFT code, r²SCAN single point with Bader charges (7 atoms, 588 k-points): 36 s on 4 vCPUs (Intel Xeon)."]}}